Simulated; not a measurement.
{"conductor": "OsAl (CsCl type)", "grain_boundary": "asymmetric 33.6° boundary (-2 -13 5)/(-3 -3 2) (Σ33)", "series": ["Asymmetric high-angle grain boundaries in OsAl (CsCl type)", "The asymmetric 33.6° boundary (-2 -13 5)/(-3 -3 2) (Σ33) in cubic conductors"], "method_of_the_energies": "Plane-wave PAW DFT in our DFT code, at 0 K, without vibrations or spin–orbit coupling. The periodic cell has 284 atoms, and two boundaries about 15 Å apart, which an inversion makes alike. r²SCAN relaxed its atoms (to 0.015 eV/Å, on a coarser mesh, and without the program's test for saddles) and its third vector. The energies are single points on a mesh of 16 k-points in the whole zone, in a single layer along the normal, with a Gaussian smearing of 0.15 eV extrapolated to none, and with the search for lower electronic states on. Those in PBEsol and RPBE are on r²SCAN's structures, scaled evenly to each method's own bulk volume. The plane waves fade out smoothly around 540 eV in r²SCAN, 450 eV in PBEsol and 450 eV in RPBE. The boundary's energy is the excess over the perfect crystal, on the same k-points in the plane, so that much of their error cancels.", "method_of_the_resistance": "Landauer transmission at zero bias between two semi-infinite perfect crystals, from plane-wave PAW DFT in our DFT code, in r²SCAN, PBEsol, LAK (the meta-GGA of Lebeda, Aschebrock and Kümmel) and PBEsol+SOC (with spin–orbit coupling), all on one structure. The junction's potential comes from a slab of 420 atoms, with about 15 Å or more of each crystal, k-points that span 38 Å or more, a Gaussian smearing of 0.1 eV and no search for lower electronic states. Each crystal's potential comes from a bulk run of its own. The plane waves fade out smoothly around 540 eV in r²SCAN, 330 eV in PBEsol, 570 eV in LAK and 330 eV in PBEsol+SOC. The conductance per area, G, is averaged over the electrons' energies at 300 K, with the atoms at rest, and is summed over 42 inequivalent k-points in r²SCAN, on a fixed mesh of 10×8. With G₁ and G₂ the perfect crystals' ballistic conductances, the specific resistance is 1/G − (1/G₁ + 1/G₂)/2, a formula that takes the arriving electrons' directions to be randomised. 1 fΩ m² is 10⁻¹⁵ Ω m². The junction is one boundary of the periodic cell, cut midway to the next on each side, and not relaxed again. The program's second, refined self-consistent run was left out.", "structure_found_by": "Learned potentials only proposed the structures. 4 independent searches, and one more from their best, made 9,176 trials on the learned NEP89 and PET-MAD-XS, many with annealing, that varied the grains' slide and the boundary's number of atoms, and exchanged unlike atoms, at the crystal's own composition. The learned PET-MAD ranked the best, and another learned potential annealed the lowest again. r²SCAN relaxed 18 candidates, and this is the lowest that ended soundly, as the relaxation's mesh ranked them. No larger repeat was tried, and the search kept the boundary to a layer about 10 Å thick.", "tests": "These tests began from our usual meshes, which have a single layer of k-points along the normal. We tested one randomly drawn high-angle boundary in each of nine conductors, in r²SCAN. Grains about 1.7 times as thick changed the energy by at most 3%. Outside MoSi2, they changed the resistance by 4% in Cu and by under 2% in the rest. In six, 18 Å of each crystal in place of 11, and a finer sum over k-points, each changed the resistance by under 1%. MoSi2's changed by 7% with a longer slab and by 2% with a finer sum. Searches twice as long, from other seeds, changed the energy by at most 1.9% for eight boundaries in elemental metals and eight in compounds, but two of their resistances by 5 and 9%. For one boundary each in CoAl, RhAl, IrAl, NiSi and NiSi2, 22 Å of each crystal in place of 15 changed the resistance by at most 0.4%, though a crystal's potential had strayed by up to 0.5 eV. On 15 ordered grain boundaries in 11 conductors, 25 Å of each crystal in the slab changed the resistance by at most 0.5%. As a second code, SIESTA with TBtrans repeated 21 of our smaller general boundaries and faults in PBEsol, on the same structures and by the same formula. Of those, 9 had guests, and all were drawn at random. Our DFT code's whole resistance differed from SIESTA's by a median 0.9%, and by at most 19%.", "lab_check": "We found no usable measurement of the resistance of a boundary or fault in such a compound. On elemental metals' clean boundaries this method missed its lab check, as in earlier studies, since real polycrystals resisted up to several times as much. These energies haven't been compared with measurements.", "geometry": {"chosen": "At random, from the boundaries with unlike planes on the two sides that fit a small periodic cell, are turned by over 15° and lie over 10° from a symmetric one, leaving out those near Σ3 to Σ11. It stands for a general boundary, but isn't a draw from a real film's.", "lower grain": {"plane": "(-2 -13 5)", "along_x": "[-1 -1 -3]"}, "upper grain": {"plane": "(-3 -3 2)", "along_x": "[-1 -1 -3]"}, "disorientation_deg": 33.6, "that_smallest_equivalent_rotation's_axis_from_the_boundary's_normal_deg": 90, "sigma": 33, "largest_strain_of_either_grain_in_the_plane_percent": 0.0, "r²SCAN_lattice_constants_A": [2.998, 2.998, 2.998]}, "energy_J_m2": {"r²SCAN": 1.61, "PBEsol": 1.57, "RPBE": 1.4}, "resistance": {"r²SCAN": {"specific_resistance_fOhm_m2": 1.22, "conductance_per_fOhm_m2": 0.5104, "perfect_crystal's_ballistic_conductance_per_fOhm_m2": {"lower grain": 1.31, "upper grain": 1.38}, "percent_of_channels_reflected": {"lower grain": 61.2, "upper grain": 63.1}, "percent_that_must_reflect_for_want_of_a_channel_at_the_same_wavevector_of_this_cell": {"lower grain": 2.0, "upper grain": 7.0}, "change_in_the_resistance_on_every_other_k_point_percent": 0.1}, "PBEsol": {"specific_resistance_fOhm_m2": 1.15, "conductance_per_fOhm_m2": 0.53, "perfect_crystal's_ballistic_conductance_per_fOhm_m2": {"lower grain": 1.33, "upper grain": 1.4}, "percent_of_channels_reflected": {"lower grain": 60.1, "upper grain": 62.1}, "percent_that_must_reflect_for_want_of_a_channel_at_the_same_wavevector_of_this_cell": {"lower grain": 1.0, "upper grain": 6.0}, "change_in_the_resistance_on_every_other_k_point_percent": 0.1}, "LAK": {"specific_resistance_fOhm_m2": 1.29, "conductance_per_fOhm_m2": 0.4894, "perfect_crystal's_ballistic_conductance_per_fOhm_m2": {"lower grain": 1.3, "upper grain": 1.36}, "percent_of_channels_reflected": {"lower grain": 62.4, "upper grain": 64.0}, "percent_that_must_reflect_for_want_of_a_channel_at_the_same_wavevector_of_this_cell": {"lower grain": 2.0, "upper grain": 6.0}, "change_in_the_resistance_on_every_other_k_point_percent": -0.4}, "PBEsol+SOC": {"specific_resistance_fOhm_m2": 1.26, "conductance_per_fOhm_m2": 0.4842, "perfect_crystal's_ballistic_conductance_per_fOhm_m2": {"lower grain": 1.23, "upper grain": 1.25}, "percent_of_channels_reflected": {"lower grain": 60.6, "upper grain": 61.2}, "percent_that_must_reflect_for_want_of_a_channel_at_the_same_wavevector_of_this_cell": {"lower grain": 3.0, "upper grain": 4.0}, "change_in_the_resistance_on_every_other_k_point_percent": 0.3}}, "its_range_across_methods_as_percent_of_their_mean": 11.3, "resistivity_that_one_such_boundary_across_a_line_every_10_nm_would_add_uOhm_cm": {"r²SCAN": 12.2, "PBEsol": 11.5, "LAK": 12.9, "PBEsol+SOC": 12.6}, "resistance_over_that_of_a_wall_that_scatters_every_electron_at_random": {"r²SCAN": 1.6, "PBEsol": 1.6, "LAK": 1.7, "PBEsol+SOC": 1.6}, "copper_by_the_same_methods": {"of": "the same boundary", "specific_resistance_fOhm_m2": {"r²SCAN": 0.208, "PBEsol": 0.207, "LAK": 0.214}, "this_one's_over_that": {"r²SCAN": 5.9, "PBEsol": 5.6, "LAK": 6.0}}, "another_form_of_this_boundary": {"about": "In r²SCAN, the next form, as the relaxation's mesh ranked them.", "energy_J_m2": 1.64, "specific_resistance_fOhm_m2": 1.38}, "the_boundary": {"about": "In r²SCAN, against the perfect crystal with as many atoms. An atom is disturbed if its dozen or so nearest neighbours lie, as a root mean square, over 0.26 Å from their places on either side, where one of the wrong element counts as missing.", "repeat's_area_A2": 126.4, "excess_volume_A3_per_A2": 0.34, "disturbed_atoms_per_nm2": 41.9, "thickness_of_their_layer_A": 7.0, "change_in_pairs_within_2.8_A_per_nm2": {"Al–Al": 11.9, "Al–Os": -28.5, "Os–Os": 15.8}, "shortest_distances_A": {"Al–Al": {"here": 2.58, "in_the_bulk": 3.0}, "Al–Os": {"here": 2.39, "in_the_bulk": 2.6}, "Os–Os": {"here": 2.45, "in_the_bulk": 3.0}}, "roomiest_hole's_distance_to_its_atoms_A": {"here": 2.06, "in_the_bulk": 1.68}}, "structure": {"repeat_in_the_plane_A": [[9.9418, 0.0, 0.0], [0.0, 12.7176, 0.0]], "lower_crystal": {"fills_the_heights_below_A": 0.0, "vectors_A": [[-9.9418, 0.0, 0.0], [0.0, -12.7176, 0.0], [-4.519, 4.9457, 0.213]], "atoms_A": [["Al", 7.682, 2.473, 0.107], ["Os", 5.423, 3.179, -0.959]]}, "atoms_between_A": [["Al", 7.688, 2.492, 0.087], ["Os", 2.707, 2.476, 0.112], ["Os", 8.134, 7.426, 0.295], ["Al", 3.162, 7.436, 0.306], ["Al", 8.587, 12.371, 0.519], ["Os", 3.602, 12.345, 0.551], ["Al", 4.074, 4.589, 0.756], ["Os", 9.042, 4.585, 0.756], ["Al", 9.499, 9.527, 0.967], ["Os", 4.529, 9.548, 0.968], ["Os", 0.002, 1.768, 1.168], ["Al", 4.967, 1.746, 1.173], ["Al", 0.438, 6.729, 1.373], ["Os", 5.417, 6.72, 1.382], ["Al", 5.888, 11.716, 1.54], ["Os", 0.895, 11.655, 1.597], ["Os", 6.322, 3.863, 1.821], ["Al", 1.36, 3.865, 1.839], ["Al", 6.807, 8.806, 2.023], ["Os", 1.809, 8.817, 2.051], ["Os", 7.247, 1.077, 2.225], ["Al", 2.251, 1.063, 2.238], ["Al", 7.688, 6.032, 2.408], ["Os", 2.697, 6.025, 2.438], ["Os", 8.13, 10.966, 2.629], ["Al", 3.116, 10.946, 2.679], ["Os", 3.628, 3.15, 2.874], ["Al", 8.626, 3.141, 2.895], ["Al", 4.07, 8.098, 3.111], ["Os", 9.065, 8.125, 3.115], ["Al", 9.506, 0.349, 3.292], ["Os", 4.492, 0.34, 3.329], ["Al", 4.924, 5.338, 3.504], ["Os", -0.001, 5.312, 3.504], ["Os", 5.421, 10.318, 3.596], ["Al", 0.427, 10.261, 3.745], ["Al", 5.885, 2.39, 3.965], ["Os", 0.929, 2.445, 3.986], ["Os", 6.355, 7.39, 4.178], ["Al", 1.361, 7.389, 4.227], ["Al", 6.765, 12.399, 4.331], ["Os", 1.812, 12.381, 4.39], ["Os", 7.199, 4.569, 4.496], ["Al", 2.255, 4.612, 4.5], ["Al", 7.677, 9.585, 4.705], ["Os", 2.673, 9.518, 4.82], ["Os", 8.23, 1.687, 5.094], ["Al", 3.159, 1.705, 5.12], ["Al", 8.579, 6.665, 5.192], ["Os", 3.617, 6.727, 5.415], ["Os", 8.967, 11.683, 5.474], ["Al", 4.033, 11.644, 5.488], ["Al", 5.011, 8.988, 5.54], ["Al", 9.417, 3.944, 5.555], ["Os", 4.455, 3.879, 5.593], ["Os", 9.843, 8.787, 5.941], ["Os", 5.437, 0.966, 6.166], ["Al", 0.601, 0.941, 6.207], ["Al", 5.97, 5.852, 6.254], ["Al", 1.318, 10.972, 6.343], ["Al", 6.694, 3.099, 6.456], ["Os", 0.942, 5.898, 6.478], ["Os", 6.358, 10.976, 6.515], ["Os", 1.702, 3.341, 6.676], ["Os", 7.091, 8.215, 6.867], ["Al", 2.037, 8.367, 7.055], ["Al", 7.694, 0.268, 7.467], ["Al", 3.305, 5.188, 7.498], ["Os", 2.728, 0.194, 7.544], ["Al", 8.698, 10.242, 7.573], ["Os", 9.086, 2.416, 7.58], ["Os", 4.478, 7.628, 7.585], ["Al", 4.068, 2.497, 7.627], ["Os", 4.005, 10.062, 7.686], ["Os", 9.062, 6.981, 7.818], ["Al", 7.872, 4.548, 8.279], ["Al", 5.037, 0.157, 8.731], ["Os", 6.543, 6.59, 8.753], ["Os", 6.545, 2.246, 8.791], ["Al", 1.584, 2.203, 8.838], ["Al", 1.717, 10.836, 8.886], ["Al", 1.601, 6.555, 8.934], ["Os", 6.571, 10.794, 8.953], ["Os", 0.098, 0.17, 9.103], ["Os", 0.234, 4.45, 9.157], ["Os", 0.278, 8.728, 9.19], ["Al", 5.271, 4.358, 9.449], ["Al", 5.243, 8.736, 9.666], ["Os", 3.931, 6.456, 9.886], ["Os", 3.907, 2.189, 10.091], ["Al", 8.798, 2.283, 10.117], ["Os", 3.923, 10.877, 10.129], ["Al", 8.932, 10.754, 10.154], ["Al", 8.851, 6.483, 10.233], ["Os", 7.322, 0.019, 10.378], ["Al", 2.373, 0.189, 10.554], ["Al", 2.493, 4.381, 10.602], ["Os", 7.52, 8.658, 10.615], ["Al", 2.52, 8.626, 10.628], ["Os", 7.463, 4.406, 10.722], ["Os", 1.136, 2.291, 11.277], ["Os", 1.22, 10.756, 11.303], ["Os", 1.191, 6.526, 11.341], ["Al", 6.17, 2.275, 11.349], ["Al", 6.129, 6.527, 11.379], ["Al", 6.13, 10.701, 11.518], ["Al", 9.677, 0.156, 11.806], ["Os", 4.718, 0.156, 11.82], ["Al", 9.75, 4.405, 11.882], ["Al", 9.756, 8.641, 11.916], ["Os", 4.738, 4.367, 11.931], ["Os", 4.717, 8.64, 12.029], ["Al", 3.429, 6.487, 12.576], ["Os", 8.399, 2.273, 12.612], ["Os", 8.414, 10.757, 12.623], ["Al", 3.378, 2.277, 12.632], ["Os", 8.389, 6.515, 12.66], ["Al", 3.413, 10.772, 12.712], ["Al", 7.001, 0.153, 13.1], ["Os", 2.003, 0.16, 13.173], ["Al", 7.039, 8.633, 13.189], ["Os", 2.034, 4.398, 13.197], ["Os", 2.056, 8.633, 13.213], ["Al", 6.99, 4.397, 13.24], ["Os", 5.673, 2.252, 13.857], ["Al", 0.712, 2.282, 13.869], ["Al", 0.714, 6.521, 13.899], ["Os", 5.658, 6.534, 13.9], ["Al", 0.725, 10.753, 13.906], ["Os", 5.691, 10.758, 13.965], ["Al", 4.28, 0.164, 14.397], ["Os", 9.256, 0.16, 14.437], ["Al", 4.302, 4.382, 14.472], ["Os", 9.271, 4.398, 14.484], ["Os", 9.286, 8.639, 14.5], ["Al", 4.282, 8.647, 14.549], ["Os", 2.971, 6.506, 15.148], ["Al", 7.923, 2.279, 15.167], ["Os", 2.957, 2.262, 15.167], ["Al", 7.93, 6.52, 15.193], ["Al", 7.978, 10.751, 15.2], ["Os", 2.966, 10.78, 15.23]], "upper_crystal": {"fills_the_heights_above_A": 15.466, "vectors_A": [[0.0, 4.2392, 0.0], [-9.9418, 0.0, 0.0], [3.6152, -2.1196, 0.6391]], "atoms_A": [["Al", 5.215, 10.755, 16.424], ["Os", 2.956, 10.755, 15.146]]}}, "notes_on_the_results": {"doubts": ["In r²SCAN another form, within 0.02 J/m² of this one, resists 14% more."]}, "run_times": ["r²SCAN relaxation of the bulk, in our DFT code (2 atoms): 8 s on one H100.", "search for the boundary's low forms, on the learned potentials NEP89, PET-MAD-XS and PET-MAD, 5 runs: 6,985 to 7,067 s each on 32 vCPUs (AMD EPYC, Intel Xeon).", "anneals by molecular dynamics, and relaxations with a learned potential, and not DFT, 3 runs (280 to 290 atoms): 575 to 699 s each on one shared H100.", "r²SCAN relaxation of a form of the boundary, in our DFT code, 10 runs (278 to 284 atoms): 229 to 812 s each on 16 vCPUs (AMD EPYC, AMD EPYC 9755, Intel Xeon, Intel Xeon 6975P-C, Intel Xeon Platinum 8488C).", "r²SCAN single points of the grains' perfect crystals, in our DFT code (2 atoms): 12 s on 16 vCPUs (AMD EPYC 9755).", "r²SCAN relaxation of a form of the boundary, in our DFT code, 7 runs (290 atoms): 203 to 698 s each on 32 vCPUs (AMD EPYC, AMD EPYC 9755, Intel Xeon).", "r²SCAN relaxation of a form of the boundary, in our DFT code (290 atoms): 23 s on one H100.", "r²SCAN single point of the bicrystal, in our DFT code, 2 runs (284 to 290 atoms): 146 to 153 s each on one H100.", "r²SCAN single points of the grains' perfect crystals, in our DFT code (2 atoms): 26 s on one H100.", "PBEsol relaxation of the bulk, in our DFT code (2 atoms): 8 s on 16 vCPUs (Intel Xeon).", "PBEsol single point of the bicrystal, in our DFT code (284 atoms): 2,487 s on 32 vCPUs (AMD EPYC 9755).", "PBEsol single points of the grains' perfect crystals, in our DFT code (2 atoms): 24 s on 16 vCPUs (AMD EPYC).", "RPBE relaxation of the bulk, in our DFT code (2 atoms): 9 s on 16 vCPUs (Intel Xeon).", "RPBE single point of the bicrystal, in our DFT code (284 atoms): 53 s on one H100.", "RPBE single points of the grains' perfect crystals, in our DFT code (2 atoms): 57 s on 16 vCPUs (Intel Xeon).", "r²SCAN transmission in our DFT code, 2 runs (420 to 426 atoms): 589 to 628 s each on one H100.", "PBEsol transmission in our DFT code (420 atoms): 204 s on one H100.", "LAK transmission in our DFT code (420 atoms): 662 s on one H100.", "PBEsol+SOC transmission in our DFT code (420 atoms): 1,462 s on one H100."]}